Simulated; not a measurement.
{"formula": "Tl2HgNpBr8", "space_group": "P2/m", "property": "relaxed structure and formation energy", "method": {"name": "r²SCAN+U (U = 1 eV on Np)", "program": "dft", "known_error": "On 18 oxides and halides of Np and Pu in our tests, each left out of the fit of its elements' energies, it missed measured formation enthalpies by 0.04 eV per atom on average, but, partly against estimated enthalpies, it put some halides 0.05 to 0.27 too low."}, "notes": ["A learned potential took the relaxation's first steps, and DFT finished it. No distortion of lower symmetry was looked for, except any that an order of spins or orbitals brings, so the crystal may be unstable against one.", "The values with spin–orbit coupling rest on a further run, with no atom moved and the spins started along c. All the others leave it out.", "The hull is built from a list of measured and predicted phases of these elements, in the same method. Most of those were relaxed by a learned potential and then loosely by DFT, which in a few left the potential's cell as it was.", "The energies of the metals with a U, and of O₂, F₂ and Cl₂, each have a shift that is fitted to measured formation enthalpies.", "In our tests on halides, partly against estimated enthalpies, the method favoured trivalent Np too much, by up to 0.25 eV per atom, which bears on the energy above the hull.", "A label such as Br1 counts that element's sites, in the structure's order.", "Our list of phases has no other structure of this formula, so none was compared.", "The moments on neptunium are the spins alone, without the orbital moment, which opposes the spin and is usually as large or larger. The real moments on neptunium, and their order, may be quite different, or they may vanish.", "Neptunium has no stable isotope, so this crystal is radioactive.", "The formation energy isn't corrected for spin–orbit coupling.", "In our tests on NpO₂ and PuO₂, the gap in r²SCAN+U was 0.9 to 1.4 eV too narrow (against the measured gaps in McCleskey et al., J. Appl. Phys. 113, 013515, 2013).", "r²SCAN+U can choose the wrong magnetic order, or give one to a crystal that really has none."], "caution": "Some of these results are doubtful; see the notes after them.", "values": {"formation_energy_eV_per_atom": -1.142, "energy_above_hull_meV_per_atom": 45, "band_gap_eV": 1.67, "gap_is_direct": false, "least_direct_gap_eV": 1.73, "density_g_per_cm3": 5.31, "volume_Å3_per_atom": 38.69, "magnetic_order": "ferromagnetic", "kind_of_order_is_decided_in_this_method": false, "net_moment_μB_per_formula_unit": 3.0, "band_gap_with_spin_orbit_eV": 1.64, "dimensions_of_bonding": 3, "is_polar": false, "nearest_neighbours_Å": {"Hg–Br": 2.46, "Np–Br": 2.77, "Tl–Br": 3.21}, "neighbours": {"Tl": "6 Br (2 at 3.21, 2 at 3.33 and 2 at 3.40 Å) [TlBr₆ octahedron, angles 80 to 97°]", "Hg": "6 Br (2 at 2.46 and 4 at 3.32 Å, the nearest two 180° apart)", "Np": "6 Br (4 at 2.77 and 2 at 2.79 Å) [NpBr₆ octahedron]", "Br1": "1 Hg at 2.46 Å and 2 Tl at 3.40 Å", "Br2": "1 Np at 2.79 Å and 2 Tl at 3.21 Å", "Br3": "1 Np at 2.77 Å, 1 Hg at 3.32 Å and 1 Tl at 3.33 Å"}, "lowest_mixture_of_other_formulas": [{"formula": "Tl2NpBr6", "space_group": "P2_1/c", "share_of_atoms": 0.75, "formation_energy_eV_per_atom": -1.392, "structure_is_from": "Alexandria"}, {"formula": "HgBr2", "space_group": "Cmc2_1", "share_of_atoms": 0.25, "formation_energy_eV_per_atom": -0.57, "structure_is_from": "the Materials Project"}], "energy_above_that_mixture_meV_per_atom": 45}, "structure": {"cell": {"a": 6.965, "b": 9.418, "c": 7.095, "beta": 94.05}, "sites": [["Tl", "2i", 0, 0.2483, 0], ["Hg", "1g", 0.5, 0, 0.5], ["Np", "1h", 0.5, 0.5, 0.5], ["Br", "2m", 0.3068, 0, 0.1962], ["Br", "2n", 0.2766, 0.5, 0.1579], ["Br", "4o", 0.2688, 0.2878, 0.6332]], "relaxed_in": "r²SCAN+U (U = 1 eV on Np)", "before_relaxation": {"source": "a calculated one from the Alexandria database", "space_group": "P2/m", "cell": {"a": 6.978, "b": 9.629, "c": 7.186, "beta": 94.01}, "sites": [["Tl", "2i", 0, 0.2533, 0], ["Hg", "1g", 0.5, 0, 0.5], ["Np", "1h", 0.5, 0.5, 0.5], ["Br", "2m", 0.2991, 0, 0.2], ["Br", "2n", 0.2752, 0.5, 0.1625], ["Br", "4o", 0.2717, 0.2917, 0.6343]]}}, "notes_on_the_results": {"notes": ["Another state ties with parallel spins, which are shown by convention.", "The lowest orders that were compared lie within 1 meV per magnetic atom of each other, so in this method the crystal would order only below about 10 K, if at all, unless other pairs of spins couple more strongly.", "Through its 6 Br, Tl shares edges with 2 Tl, and corners with 4 Hg and 4 Np. Through its 6 Br, Hg shares edges with 2 Np, and corners with 8 Tl. Through its 6 Br, Np shares edges with 2 Hg, and corners with 8 Tl.", "The formation energy is relative to hcp Tl, solid Hg, Np's fitted energy and solid Br₂.", "The magnetic order is undecided, since the lowest states are too close to rank with confidence.", "Occupations of the f shells' natural orbitals, out of 1 for each spin, with U = 1 eV on Np: Np, majority 1.00 × 3, 0.17, 0.16 × 2, 0.00 and minority 0.10, 0.09 × 2, 0.03, 0.02 × 2, 0.00. These 5f orbitals are found without spin–orbit coupling, which would mix them, so the real states are combinations of them.", "The electrons with a U may settle in several states, and this is the lowest that a search found in this cell.", "The band gap is indirect, from a point near k = (0.33, 0, 0) to the zone-boundary point k = (0.5, 0, −0.5). Both edges of the gap belong to the majority spin. The least direct gap within one spin lies at the zone-boundary point k = (0.5, 0, 0). Here k is in the reciprocal axes of the conventional cell."]}, "run_times": {"relaxation_and_ground_state": ["The learned potential PET-OMat, first guess at the structure, which DFT may not use (12 atoms): 9 s on 4 vCPUs (AMD EPYC).", "r²SCAN+U single point, 14 runs: from 38 s (12 atoms, 12 k-points, spin-polarised, light settings) to 78 s (12 atoms, 24 k-points, spin-polarised) on 4 vCPUs (Intel Xeon), summing to 15 min.", "r²SCAN+U search for the lowest filling of the orbitals, 2 runs (12 atoms, spin-polarised, light settings): 37 s (8 k-points) and 2.5 min (6 k-points) on 4 vCPUs (Intel Xeon).", "r²SCAN+U relaxation, 4 runs (spin-polarised): from 79 s (12 atoms, 84 k-points, 2 steps) to 3.9 min (24 atoms, 56 k-points, 2 steps) on 16 vCPUs (Intel Xeon), summing to 9.2 min.", "r²SCAN+U single point with band energies, 4 runs (12 atoms, spin-polarised): from 27 s (16 k-points, bands at 17 k-points) to 90 s (112 k-points, bands at 67 k-points) on 16 vCPUs (Intel Xeon), summing to 3.8 min.", "r²SCAN+U+SOC single point with band energies (12 atoms, 16 k-points, bands at 17 k-points): 2.3 min on 16 vCPUs (Intel Xeon).", "Together these used 5.3 vCPU-hours."]}}